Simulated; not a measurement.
{"formula": "Zr2TaNbGe2", "space_group": "Immm", "property": "plasma frequency and Fermi velocity", "method": {"name": "r²SCAN", "program": "The DFT code and BoltzTraP2 26.3.1", "known_error": "In our tests on 28 metals, its plasma frequencies missed the measured ones by 13% in the median and were mostly too high, most of all in the magnets Fe and FeSn, at 1.7 and 2.6 times the measured."}, "notes": ["BoltzTraP2 interpolated the bands from 870 irreducible k-points. The sums over the Fermi surface are at 300 K, without spin–orbit coupling. The plasma frequency is Drude's, unscreened. All electrons are taken to have one mean free path λ, which isn't calculated. Correlations that make electrons heavier are left out."], "values": {"plasma_frequency_eV": 4.36, "rms_fermi_velocity_1e5_m_per_s": 5.63, "resistivity_times_mean_free_path_1e-16_ohm_m2": 15.5, "lowest_plasma_frequency_eV": 3.48, "highest_plasma_frequency_eV": 4.77, "resistivity_times_mean_free_path_along_best_axis_1e-16_ohm_m2": 13.7, "resistivity_times_mean_free_path_along_worst_axis_1e-16_ohm_m2": 21.1}, "structure": {"cell": {"a": 3.846, "b": 3.894, "c": 14.927}, "sites": [["Zr", "4i", 0, 0, 0.3234], ["Ta", "2b", 0, 0.5, 0.5], ["Nb", "2d", 0.5, 0, 0.5], ["Ge", "4i", 0, 0, 0.1345]], "relaxed_in": "r²SCAN", "starting_structure": "a calculated one from the Open Quantum Materials Database"}, "ground_state": {"method": "r²SCAN", "program": "dft", "energy_above_hull_meV_per_atom": 0, "magnetic_order": "none"}, "notes_on_the_results": {"notes": ["The plasma frequency is 4.77 eV along b, 4.69 along a and 3.48 along c, with a root mean square of 4.36. On their own k-mesh, these sums have 0.43 states per eV and atom at the Fermi level.", "The resistivity times λ is 13.7 × 10⁻¹⁶ Ω m² along b, 13.7 along a and 21.1 along c, with a harmonic mean of 15.5."]}, "run_times": {"this_property": ["r²SCAN single point with band energies, 2 runs (6 atoms, 392 k-points): 15 s (bands at 130 k-points) and 21 s (bands at 278 k-points) on 4 vCPUs (AMD EPYC).", "r²SCAN single point with band energies, 3 runs (6 atoms, 392 k-points): from 10 s (bands at 320 k-points) to 13 s (bands at 870 k-points) on 16 vCPUs (AMD EPYC), summing to 35 s.", "BoltzTraP2, band interpolation and Boltzmann transport, 3 runs (6 atoms, 4 bands): from 6 s (130 irreducible k-points) to 10 s (870 irreducible k-points) on 4 vCPUs (AMD EPYC), summing to 23 s.", "Together these used 13 vCPU-minutes."]}}